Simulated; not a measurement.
{"formula": "BiPtSbO6", "space_group": "P-31c", "property": "Mössbauer parameters", "of": {"nucleus": "121Sb"}, "method": {"name": "r²SCAN", "program": "dft", "known_error": "In our tests its isomer shifts missed 16 measured ones by 0.5 mm/s on average, and its quadrupole couplings missed 83 measured ones of various elements, three of them Sb's, by 10% in the median."}, "notes": ["The parameters are for atoms at rest. Velocities are for the γ ray of 37.13 keV. The coupling is eQVzz, for the ground level's tabulated quadrupole moment Q of −543 mb (Stone, IAEA, INDC(NDS)-0833, 2021).", "The isomer shift is against InSb, from the density at the nucleus by a straight line that is fitted to the measured shifts of 16 sites. In our tests that line put InSb itself at +0.47 mm/s, and not at zero. How well it ranks similar crystals hasn't been tested.", "Spin–orbit coupling is left out, which can move the gradients at and beside Bi, Pt and Sb. In our tests it moved some heavy elements' by next to nothing, and Bi's in Bi₂Se₃ by over half.", "The remaining notes are on the crystal's structure and ground state.", "In our tests on compounds of Rh, Ir, Pd, Pt or Au with oxygen or a halogen, the gap in r²SCAN was typically 30 to 50% narrower than HSE06's, which may itself be too wide.", "With spin–orbit coupling a gap in r²SCAN is usually too narrow, so it needn't be nearer the real one than the gap without."], "values": {"sites": {"Sb": {"isomer_shift_mm_per_s": 6.69, "quadrupole_coupling_mm_per_s": -2.85, "Vzz_1e21_V_per_m2": 6.49, "asymmetry": 0, "Vzz_axis": "along c"}}}, "structure": {"cell": {"a": 5.282, "c": 9.945}, "sites": [["Bi", "2b", 0, 0, 0], ["Pt", "2c", "1/3", "2/3", 0.25], ["Sb", "2d", "2/3", "1/3", 0.25], ["O", "12i", 0.0019, 0.3643, 0.6407]], "relaxed_in": "r²SCAN", "starting_structure": "a calculated one from the Alexandria database"}, "ground_state": {"method": "r²SCAN", "program": "dft", "energy_above_hull_meV_per_atom": 7, "magnetic_order": "none"}, "notes_on_the_results": {"notes": ["By Löwdin's projections, Sb's valence shell holds 1.05 s and 1.77 p electrons, of which the p orbital along the axis of Vzz holds 0.57 electrons, and the two across it 0.60 each on average. These counts move charge from anions to cations, so they compare only between sites with like neighbours, and to about 0.03 electron. In our tests an imbalance of under 0.2 electron followed the gradient poorly. In a few test crystals an s electron was worth about −19 mm/s of shift, and a p electron +1."]}, "run_times": {"this_property": ["r²SCAN single point with electric field gradients (18 atoms, 196 k-points): 13 s on 4 vCPUs (AMD EPYC).", "r²SCAN single point (18 atoms, 196 k-points): 17 s on 4 vCPUs (AMD EPYC).", "Together these used 2.0 vCPU-minutes."]}}